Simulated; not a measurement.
{"formula": "Hf5MoIn2", "space_group": "I4/mmm", "property": "Bader charges", "method": {"name": "r²SCAN, with Bader's analysis of the density", "program": "our DFT code", "known_error": "In our tests on over 100 crystals, our DFT code's and VASP's mean charges of an element differed by 0.01 e in the median, and by about 0.3 e at most, in perchlorates, where our DFT code's match a calculation with all the electrons."}, "notes": ["Sites are numbered by element in the order of the structure's list, and are given only where an element's atoms differ by 0.05 e or more.", "A Bader charge is not an oxidation state: in a salt it's usually smaller, and in an alloy it also counts how the atoms share the space.", "Our own script averages the atoms' charges, and gives any maximum of the density on a bond between two like atoms of a non-metal or metalloid to those atoms.", "Electrons between the atoms, as in an electride, count as an atom's unless the density has a maximum there.", "The values leave out spin–orbit coupling.", "The remaining notes are on the crystal's structure and ground state.", "r²SCAN can give a metal moments that are too large, or that the real one lacks, and can choose the wrong order."], "caution": "The crystal's structure or ground state is in some doubt; see the notes after the results.", "structure": {"cell": {"a": 4.992, "c": 13.4}, "sites": [["Hf", "2a", 0, 0, 0], ["Hf", "8g", 0, 0.5, 0.117], ["Mo", "2b", 0, 0, 0.5], ["In", "4e", 0, 0, 0.2504]], "relaxed_in": "r²SCAN", "starting_structure": "a calculated one from the Alexandria database"}, "values": {"mean_charges_e": {"Hf": 0.68, "Mo": -1.37, "In": -1.01}, "charges_of_unlike_sites_e": {"Hf1": 0.18, "Hf2": 0.8}, "mean_basin_volumes_Å3": {"Hf": 18.3, "Mo": 24.6, "In": 25.5}}, "ground_state": {"method": "r²SCAN", "program": "our DFT code", "energy_above_hull_meV_per_atom": 85, "magnetic_order": "antiferromagnetic", "kind_of_order_is_decided_in_this_method": false}, "notes_on_the_results": {"notes": ["The remaining notes are on the crystal's structure and ground state.", "The magnetic order is undecided, since the lowest states are too close to rank with confidence."]}, "run_times": {"this_property": ["Our DFT code, r²SCAN single point with Bader charges (16 atoms, 256 k-points, spin-polarised): 15 min on 16 vCPUs (Intel Xeon)."]}}